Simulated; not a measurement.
{"formula": "SiO2", "space_group": "P3_221", "property": "point defect", "of": {"defect": "Sb on Si's site"}, "method": {"name": "HSE06 supercell at one k-point, with the atoms relaxed from where r²SCAN left them after a search in PBEsol, and corrected for its size, with r²SCAN's changes of energy in a larger supercell of 162 atoms", "program": "VASP 6.6.1, with our DFT code for the band gap and the permittivities, and pydefect 0.10.1 for the correction", "known_error": "Twenty donors' levels were 0.13 eV from measured ones on average, but the eight deeper than 0.1 eV were 0.3 off and the worst 1.2; those tests had no larger supercell and no relaxation in the hybrid. This method failed a later check on impurities of many sorts, though it would have passed without the cases in Ge. It missed 11 of 52 measured levels, and we allowed at most a fifth. With each missed one put at a band edge, it was off by 17% of the gap on average, and a guess of mid-gap by 24%. That leaves out 54 more, which it hadn't settled or hadn't been run for. Of the 33 in hosts other than Ge it missed 2, and was off by 9%, against that guess's 24%."}, "notes": ["Charges from +1 to −3 were calculated, in a supercell of 72 atoms whose images lie 9.8 Å apart. There, at one mean-value k-point, away from Γ, VASP relaxed 21 defect structures with PBEsol, and then, with r²SCAN, the best at each charge that the defect held. A relaxation stops, often at its first step in the second functional, once it is predicted to gain under 4 meV more in the first or 8 meV in the second, and that gain is counted. One that runs out of steps may have up to 50 meV left. The size correction (after Kumagai and Oba) uses a static permittivity of 4.4 to 4.6 by axis.", "Only the nearest neighbours are listed, so longer bonds may be left out.", "The remaining notes are on the crystal's structure and ground state.", "The gap in r²SCAN is typically 20 to 30% too narrow, by our tests."], "caution": "Some of these results are doubtful; see the notes after them.", "values": {"host_band_gap_eV": 7.81, "stable_charges": [1, 0, -1], "transition_levels": [{"charges": "+1/0", "above_valence_band_eV": 3.56, "below_conduction_band_eV": 4.25}, {"charges": "0/-1", "above_valence_band_eV": 4.13, "below_conduction_band_eV": 3.68}], "capture_of_a_carrier": {"charge_before": -1, "captures": "hole", "zero_phonon_line_eV": 4.13, "relaxation_energy_eV": 1.57, "mean_phonon_energy_meV": 68, "huang_rhys_factor": null, "classical_barrier_to_nonradiative_capture_eV": 1.04, "emission_peak_if_radiative_eV": 2.56, "emission_width_at_300_K_eV": 0.83}}, "structure": {"cell": {"a": 4.923, "c": 5.418}, "sites": [["Si", "3a", 0.4693, 0, "2/3"], ["O", "6c", 0.1448, 0.7315, 0.5483]], "relaxed_in": "r²SCAN", "starting_structure": "a measured one from the Crystallography Open Database"}, "ground_state": {"method": "r²SCAN", "program": "our DFT code", "energy_above_hull_meV_per_atom": 0, "magnetic_order": "none"}, "notes_on_the_results": {"notes": ["VASP then relaxed the perfect cell and five of the defect's structures in HSE06, on the same lattice. The perfect cell's atoms moved by up to 0.02 Å, which gained 0.05 eV, and the defect's structures were given the same moves beforehand. The valence-band top is the perfect cell's highest level, moved by r²SCAN's step from its k-point to the true top. The gap of 7.81 eV is HSE06's by our DFT code on r²SCAN's structure, plus the 0.03 eV by which relaxing widened it at the cell's k-point.", "With r²SCAN, VASP also relaxed the states that are stable or nearly so in a larger supercell, of 162 atoms whose images lie 13.8 Å apart, and corrected them likewise. That changed their energies by 0.00 eV at +1, −0.09 eV at 0, −0.18 eV at −1, +0.18 eV at −2 and +0.59 eV at −3. HSE06 wasn't run in that cell, and its energies at those charges are given the same changes.", "As the Fermi level rises through the gap, the defect's charge goes from +1 to 0, then −1. (+1/0) lies 3.56 eV above the valence-band top and 4.25 eV below the conduction-band bottom. (0/−1) lies 4.13 eV above the valence-band top and 3.68 eV below the conduction-band bottom.", "Counting from the valence-band top, the study from r²SCAN's energies, in HSE06's gap of 7.78 eV on r²SCAN's structure, has (+1/0) at 3.46 eV; (0/−1) at 4.24 eV.", "At a charge of +1, it has 4 O at 1.85 Å, where Si had 4 O at 1.61 Å. At a charge of 0, with one unpaired electron and 86% of the atoms' spin on one Sb and two O, it has 4 O at 1.90 to 1.98 Å, where Si had 4 O at 1.61 Å, and lies 0.3 Å off the site, and 2 O atoms have moved 0.5 to 0.7 Å away from the defect's site. At a charge of −1, it has 4 O at 1.96 to 2.09 Å, where Si had 4 O at 1.61 Å, and lies 0.6 Å off the site, and one O atom has moved 1.0 Å off its site.", "The defect's own relaxation in HSE06 gained 0.01 eV at +1, 0.01 eV at 0, 0.02 eV at −1, 0.02 eV at −2 and 0.06 eV at −3.", "At a charge of −1 the defect can capture a hole from the valence-band top, which frees 4.13 eV. The atoms then move, by 12.0 amu^½ Å in mass-weighted distance, and give 1.57 eV to phonons, so the emission peaks at 2.56 eV. Of that relaxation, 0.37 eV is the correction for the cell's size, mostly for the ions' polarisation beyond it. The motion and its forces are only those within the cell. By the forces that set off that motion, the phonons' mean energy is 68 meV, and so the Huang–Rhys factor is 23. That makes the band 0.77 eV wide at half its height in the cold, and 0.83 eV at 300 K. The two states' parabolas cross 1.0 eV up, which is the classical barrier to capture without light. Any error in HSE06's gap passes into these energies. Stiff modes rule the phonons' mean energy, and far softer ones the atoms' motion, so that Huang–Rhys factor can't be trusted. In our one test, HSE06 put the emission of C in GaN 0.6 eV too low.", "At a charge of −3 at least one starting structure didn't settle, or rearranged the whole cell, and is left out.", "HSE06 often makes so wide a gap too narrow, by a few tenths of an eV or, in the widest, by over 2 eV, so levels may lie further from one edge or both than is given, and one just inside the true gap may be missed.", "The functionals r²SCAN, HSE06 and DD-RSH-CAM agree that this defect can turn positive (a donor level) or negative (an acceptor level), but not on its charges: in r²SCAN and HSE06 it is stable at a charge of +1, 0 and −1; in DD-RSH-CAM at +1, 0, −1, −2 and −3. A level counts here however deep it is, and needn't dope the crystal. Of the levels that can be compared, (+1/0) differs most: r²SCAN, HSE06 and DD-RSH-CAM put it 44%, 46% and 55% of the way up their gaps, and differ by 11% of the gap. These results aren't independent: each hybrid starts from r²SCAN's structures and spins and tries no other charge, and r²SCAN takes HSE06's band edges."]}, "run_times": {"this_property": ["Our DFT code, r²SCAN single point (9 atoms, 5×5×5 k-mesh): 3 s on 4 vCPUs (AMD EPYC).", "Our DFT code, HSE06 single point with band energies (9 atoms, 4×4×4 k-mesh, bands at 3 k-points): 11 s on 16 vCPUs (AMD EPYC).", "Our DFT code, r²SCAN single point with band energies (9 atoms, 180 k-points, bands at 4 k-points): 4 s on 4 vCPUs (AMD EPYC).", "Our DFT code, r²SCAN DFPT Γ-point phonons, permittivity and Born charges with their ground state (9 atoms, 5×5×5 k-mesh, further k-points of its own for the field's response): 11 s on 16 vCPUs (AMD EPYC).", "pydefect, finite-size charge corrections, 30 runs: 2 to 3 s each on 4 vCPUs (Intel Xeon), summing to 64 s.", "Its runs, timed or not, include those on the perfect crystal, and the semilocal search for the defect's structures."]}}